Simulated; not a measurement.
{"material": "amorphous Y₀.₆Mg₀.₄O₀.₇₉N₀.₃₄ on 4H-SiC", "family": "amorphous insulators on GaN and silicon carbide", "design": {"channel": "4H-SiC", "host": "Y", "guest": "Mg", "share": 0.4, "nitrogen": 0.3}, "what": "one periodic stack of amorphous Y₀.₆Mg₀.₄O₀.₇₉N₀.₃₄ and 4H-SiC(0001), with two interfaces", "formula": "Mg20Y30C120H24N20O47Si120", "method": "Quenched from the melt with the learned potential PET-MAD, and partly relaxed in r²SCAN with the channel's inner planes held. The barriers use this stack's line-up, HSE06 edges for the channel, and dielectric-dependent PBE0 edges for the vibrating glass. The channel is two mirrored halves, whose backs are capped with hydrogen and face each other across a gap.", "check_against_measurements": {"summary": "Barriers for holes were compared with 18 photoemission values from three groups, mostly of simple oxides on GaN. A change of insulator within one group's values was 0.63 eV off, against 1.03 eV for predicting no change, but among the metal oxides alone it was hardly better than predicting no change. Barriers for electrons failed the same check (1.6 eV off, no better than no change), and oxynitrides, the interface's own dipole and the other properties are unchecked.", "properties": {"barrier for holes": {"bar": "missed, with an error in a change of 0.63 eV, where 0.5 was allowed and predicting no change gives 1.03", "least_change_taken_as_resolved": "0.65 eV"}}, "failed": {"barrier for electrons": "an error in a change of 1.63 eV, against a bar of 0.50 and 1.60 for predicting no change"}}, "known_limit": "Against 12 measured cases on GaN and SiC, ten of this method's conduction edges were within about 0.8 eV, as often high as low. MgO's was about 3 eV too low, and that of an oxide of Al and Ti 1.5 eV too high. So a change in the barrier for electrons between insulators was no better than predicting none.", "caveats": ["By our own rule, a cell is partly crystallised if its cations' strongest Bragg peak is over half a perfect crystal's. Glassy ones have 0.15 to 0.4 of it, and some lie between.", "The hybrid's gaps of these glasses can miss those of real films by about 2 eV either way. Silica's is 9.9 eV against a measured 8.9 (Afanas'ev and Stesmans, 2000), and MgO's barriers on GaN are 2.3 eV for holes and 0.1 for electrons, against a measured 1.2 and 2.8 (Supardan and colleagues, 2019)."], "quench_ps": 13.8, "partly_crystallised": false, "strongest_bragg_peak_of_the_cations": 0.297, "barriers_ev": {"electrons": -0.305, "holes": 0.753}, "r2scan_gap_at_one_k_point_ev": 1.443, "largest_force_left_ev_angstrom": 0.064, "structure_from_learned_potential": {"lattice_angstrom": [[9.228, 5.328, 0.0], [-9.228, 5.328, 0.0], [0.0, 0.0, 46.957]], "sites_fractional": [["Si", 0.0047, 0.5027, 0.5848], ["Si", 0.1671, 0.8355, 0.5866], ["Si", 0.9974, 0.0014, 0.5835], ["Si", 0.1642, 0.3346, 0.5836], ["Si", 0.3339, 0.6686, 0.5822], ["Si", 0.3282, 0.169, 0.5846], ["Si", 0.4978, 0.4992, 0.5754], ["Si", 0.6609, 0.8282, 0.587], ["Si", 0.4983, 0.0028, 0.5857], ["Si", 0.6666, 0.3385, 0.5858], ["Si", 0.8329, 0.6642, 0.5815], ["Si", 0.8322, 0.1675, 0.5834], ["C", 0.1669, 0.6704, 0.5708], ["C", 0.3314, 0.0024, 0.5718], ["C", 0.1634, 0.1677, 0.5703], ["C", 0.331, 0.4993, 0.5691], ["C", 0.5011, 0.8367, 0.5709], ["C", 0.4976, 0.3318, 0.5701], ["C", 0.6652, 0.6667, 0.5697], ["C", 0.8288, 0.997, 0.5711], ["C", 0.6649, 0.1692, 0.5714], ["C", 0.8354, 0.4991, 0.5702], ["C", 0.0009, 0.8353, 0.5708], ["C", 0.9996, 0.3346, 0.5701], ["Si", 0.1663, 0.6681, 0.5304], ["Si", 0.3326, 0.9997, 0.531], ["Si", 0.1656, 0.1663, 0.5301], ["Si", 0.3322, 0.4997, 0.5288], ["Si", 0.5009, 0.8352, 0.5306], ["Si", 0.4998, 0.332, 0.5294], ["Si", 0.6669, 0.6678, 0.5292], ["Si", 0.8319, 0.9992, 0.5306], ["Si", 0.6663, 0.167, 0.5308], ["Si", 0.8342, 0.4991, 0.5302], ["Si", 0.0012, 0.834, 0.5303], ["Si", 0.9995, 0.3334, 0.5301], ["C", 0.1667, 0.5, 0.5167], ["C", 0.3333, 0.8333, 0.5167], ["C", 0.1667, 1.0, 0.5167], ["C", 0.3333, 0.3333, 0.5167], ["C", 0.5, 0.6667, 0.5167], ["C", 0.5, 0.1667, 0.5167], ["C", 0.6667, 0.5, 0.5167], ["C", 0.8333, 0.8333, 0.5167], ["C", 0.6667, 1.0, 0.5167], ["C", 0.8333, 0.3333, 0.5167], ["C", 0.0, 0.6667, 0.5167], ["C", 0.0, 0.1667, 0.5167], ["Si", 0.1667, 0.5, 0.4764], ["Si", 0.3333, 0.8333, 0.4764], ["Si", 0.1667, 1.0, 0.4764], ["Si", 0.3333, 0.3333, 0.4764], ["Si", 0.5, 0.6667, 0.4764], ["Si", 0.5, 0.1667, 0.4764], ["Si", 0.6667, 0.5, 0.4764], ["Si", 0.8333, 0.8333, 0.4764], ["Si", 0.6667, 1.0, 0.4764], ["Si", 0.8333, 0.3333, 0.4764], ["Si", 0.0, 0.6667, 0.4764], ["Si", 0.0, 0.1667, 0.4764], ["C", 0.1667, 0.6667, 0.4629], ["C", 0.3333, 0.0, 0.4629], ["C", 0.1667, 0.1667, 0.4629], ["C", 0.3333, 0.5, 0.4629], ["C", 0.5, 0.8333, 0.4629], ["C", 0.5, 0.3333, 0.4629], ["C", 0.6667, 0.6667, 0.4629], ["C", 0.8333, 0.0, 0.4629], ["C", 0.6667, 0.1667, 0.4629], ["C", 0.8333, 0.5, 0.4629], ["C", 0.0, 0.8333, 0.4629], ["C", 0.0, 0.3333, 0.4629], ["Si", 0.1667, 0.6667, 0.4227], ["Si", 0.3333, 0.0, 0.4227], ["Si", 0.1667, 0.1667, 0.4227], ["Si", 0.3333, 0.5, 0.4227], ["Si", 0.5, 0.8333, 0.4227], ["Si", 0.5, 0.3333, 0.4227], ["Si", 0.6667, 0.6667, 0.4227], ["Si", 0.8333, 0.0, 0.4227], ["Si", 0.6667, 0.1667, 0.4227], ["Si", 0.8333, 0.5, 0.4227], ["Si", 0.0, 0.8333, 0.4227], ["Si", 0.0, 0.3333, 0.4227], ["C", 1.0, 0.5, 0.4095], ["C", 0.1667, 0.8333, 0.4095], ["C", 0.0, 0.0, 0.4095], ["C", 0.1667, 0.3333, 0.4095], ["C", 0.3333, 0.6667, 0.4095], ["C", 0.3333, 0.1667, 0.4095], ["C", 0.5, 0.5, 0.4095], ["C", 0.6667, 0.8333, 0.4095], ["C", 0.5, 1.0, 0.4095], ["C", 0.6667, 0.3333, 0.4095], ["C", 0.8333, 0.6667, 0.4095], ["C", 0.8333, 0.1667, 0.4095], ["Si", 1.0, 0.5, 0.3691], ["Si", 0.1667, 0.8333, 0.3691], ["Si", 0.0, 0.0, 0.3691], ["Si", 0.1667, 0.3333, 0.3691], ["Si", 0.3333, 0.6667, 0.3691], ["Si", 0.3333, 0.1667, 0.3691], ["Si", 0.5, 0.5, 0.3691], ["Si", 0.6667, 0.8333, 0.3691], ["Si", 0.5, 1.0, 0.3691], ["Si", 0.6667, 0.3333, 0.3691], ["Si", 0.8333, 0.6667, 0.3691], ["Si", 0.8333, 0.1667, 0.3691], ["C", 0.1667, 0.6667, 0.3557], ["C", 0.3333, 0.0, 0.3557], ["C", 0.1667, 0.1667, 0.3557], ["C", 0.3333, 0.5, 0.3557], ["C", 0.5, 0.8333, 0.3557], ["C", 0.5, 0.3333, 0.3557], ["C", 0.6667, 0.6667, 0.3557], ["C", 0.8333, 0.0, 0.3557], ["C", 0.6667, 0.1667, 0.3557], ["C", 0.8333, 0.5, 0.3557], ["C", 0.0, 0.8333, 0.3557], ["C", 0.0, 0.3333, 0.3557], ["H", 0.1667, 0.6667, 0.3329], ["H", 0.3333, 0.0, 0.3329], ["H", 0.1667, 0.1667, 0.3329], ["H", 0.3333, 0.5, 0.3329], ["H", 0.5, 0.8333, 0.3329], ["H", 0.5, 0.3333, 0.3329], ["H", 0.6667, 0.6667, 0.3329], ["H", 0.8333, 0.0, 0.3329], ["H", 0.6667, 0.1667, 0.3329], ["H", 0.8333, 0.5, 0.3329], ["H", 0.0, 0.8333, 0.3329], ["H", 0.0, 0.3333, 0.3329], ["Si", 0.001, 0.5015, 0.0075], ["Si", 0.1671, 0.8393, 0.9964], ["Si", 0.9962, 0.0003, 0.9971], ["Si", 0.1689, 0.3405, 0.9957], ["Si", 0.3346, 0.67, 0.0017], ["Si", 0.3386, 0.1738, 0.9965], ["Si", 0.5072, 0.5035, 0.0007], ["Si", 0.6603, 0.8357, 0.0013], ["Si", 0.5024, 0.0068, 0.0005], ["Si", 0.6687, 0.3352, 0.9998], ["Si", 0.8338, 0.6728, 0.0002], ["Si", 0.8316, 0.1672, 0.0002], ["C", 0.1666, 0.6711, 0.0129], ["C", 0.3328, 0.0033, 0.0121], ["C", 0.1667, 0.1707, 0.0106], ["C", 0.336, 0.5021, 0.0126], ["C", 0.4967, 0.8377, 0.0148], ["C", 0.5039, 0.3363, 0.0133], ["C", 0.6684, 0.6713, 0.0142], ["C", 0.832, 0.0015, 0.0132], ["C", 0.6687, 0.1709, 0.0139], ["C", 0.834, 0.5036, 0.0132], ["C", 0.0019, 0.837, 0.0123], ["C", 0.0009, 0.334, 0.0132], ["Si", 0.1672, 0.6687, 0.0542], ["Si", 0.3324, 0.0008, 0.0526], ["Si", 0.1669, 0.1675, 0.0518], ["Si", 0.3337, 0.4992, 0.0532], ["Si", 0.4996, 0.8343, 0.0542], ["Si", 0.4998, 0.3329, 0.0533], ["Si", 0.6671, 0.6678, 0.0539], ["Si", 0.8336, 0.0002, 0.0533], ["Si", 0.6664, 0.1669, 0.0538], ["Si", 0.8327, 0.5005, 0.0544], ["Si", 0.0011, 0.8353, 0.0528], ["Si", 0.0006, 0.3323, 0.054], ["C", 0.1667, 0.5, 0.0669], ["C", 0.3333, 0.8333, 0.0669], ["C", 0.1667, 1.0, 0.0669], ["C", 0.3333, 0.3333, 0.0669], ["C", 0.5, 0.6667, 0.0669], ["C", 0.5, 0.1667, 0.0669], ["C", 0.6667, 0.5, 0.0669], ["C", 0.8333, 0.8333, 0.0669], ["C", 0.6667, 1.0, 0.0669], ["C", 0.8333, 0.3333, 0.0669], ["C", 0.0, 0.6667, 0.0669], ["C", 0.0, 0.1667, 0.0669], ["Si", 0.1667, 0.5, 0.1072], ["Si", 0.3333, 0.8333, 0.1072], ["Si", 0.1667, 1.0, 0.1072], ["Si", 0.3333, 0.3333, 0.1072], ["Si", 0.5, 0.6667, 0.1072], ["Si", 0.5, 0.1667, 0.1072], ["Si", 0.6667, 0.5, 0.1072], ["Si", 0.8333, 0.8333, 0.1072], ["Si", 0.6667, 1.0, 0.1072], ["Si", 0.8333, 0.3333, 0.1072], ["Si", 0.0, 0.6667, 0.1072], ["Si", 0.0, 0.1667, 0.1072], ["C", 0.1667, 0.6667, 0.1207], ["C", 0.3333, 0.0, 0.1207], ["C", 0.1667, 0.1667, 0.1207], ["C", 0.3333, 0.5, 0.1207], ["C", 0.5, 0.8333, 0.1207], ["C", 0.5, 0.3333, 0.1207], ["C", 0.6667, 0.6667, 0.1207], ["C", 0.8333, 0.0, 0.1207], ["C", 0.6667, 0.1667, 0.1207], ["C", 0.8333, 0.5, 0.1207], ["C", 0.0, 0.8333, 0.1207], ["C", 0.0, 0.3333, 0.1207], ["Si", 0.1667, 0.6667, 0.1609], ["Si", 0.3333, 0.0, 0.1609], ["Si", 0.1667, 0.1667, 0.1609], ["Si", 0.3333, 0.5, 0.1609], ["Si", 0.5, 0.8333, 0.1609], ["Si", 0.5, 0.3333, 0.1609], ["Si", 0.6667, 0.6667, 0.1609], ["Si", 0.8333, 0.0, 0.1609], ["Si", 0.6667, 0.1667, 0.1609], ["Si", 0.8333, 0.5, 0.1609], ["Si", 0.0, 0.8333, 0.1609], ["Si", 0.0, 0.3333, 0.1609], ["C", 1.0, 0.5, 0.1742], ["C", 0.1667, 0.8333, 0.1742], ["C", 0.0, 0.0, 0.1742], ["C", 0.1667, 0.3333, 0.1742], ["C", 0.3333, 0.6667, 0.1742], ["C", 0.3333, 0.1667, 0.1742], ["C", 0.5, 0.5, 0.1742], ["C", 0.6667, 0.8333, 0.1742], ["C", 0.5, 1.0, 0.1742], ["C", 0.6667, 0.3333, 0.1742], ["C", 0.8333, 0.6667, 0.1742], ["C", 0.8333, 0.1667, 0.1742], ["Si", 1.0, 0.5, 0.2145], ["Si", 0.1667, 0.8333, 0.2145], ["Si", 0.0, 0.0, 0.2145], ["Si", 0.1667, 0.3333, 0.2145], ["Si", 0.3333, 0.6667, 0.2145], ["Si", 0.3333, 0.1667, 0.2145], ["Si", 0.5, 0.5, 0.2145], ["Si", 0.6667, 0.8333, 0.2145], ["Si", 0.5, 1.0, 0.2145], ["Si", 0.6667, 0.3333, 0.2145], ["Si", 0.8333, 0.6667, 0.2145], ["Si", 0.8333, 0.1667, 0.2145], ["C", 0.1667, 0.6667, 0.2279], ["C", 0.3333, 0.0, 0.2279], ["C", 0.1667, 0.1667, 0.2279], ["C", 0.3333, 0.5, 0.2279], ["C", 0.5, 0.8333, 0.2279], ["C", 0.5, 0.3333, 0.2279], ["C", 0.6667, 0.6667, 0.2279], ["C", 0.8333, 0.0, 0.2279], ["C", 0.6667, 0.1667, 0.2279], ["C", 0.8333, 0.5, 0.2279], ["C", 0.0, 0.8333, 0.2279], ["C", 0.0, 0.3333, 0.2279], ["H", 0.1667, 0.6667, 0.2507], ["H", 0.3333, 0.0, 0.2507], ["H", 0.1667, 0.1667, 0.2507], ["H", 0.3333, 0.5, 0.2507], ["H", 0.5, 0.8333, 0.2507], ["H", 0.5, 0.3333, 0.2507], ["H", 0.6667, 0.6667, 0.2507], ["H", 0.8333, 0.0, 0.2507], ["H", 0.6667, 0.1667, 0.2507], ["H", 0.8333, 0.5, 0.2507], ["H", 0.0, 0.8333, 0.2507], ["H", 0.0, 0.3333, 0.2507], ["O", 0.0532, 0.1248, 0.7785], ["Y", 0.1857, 0.8265, 0.6738], ["Y", 0.8287, 0.5194, 0.7133], ["Y", 0.4796, 0.1254, 0.8736], ["Y", 0.155, 0.1933, 0.6506], ["O", 0.4889, 0.9984, 0.6207], ["O", 0.6206, 0.3452, 0.8472], ["O", 0.5907, 0.69, 0.8461], ["Y", 0.7001, 0.2349, 0.8151], ["O", 0.358, 0.6036, 0.7308], ["O", 0.1721, 0.3475, 0.6181], ["Mg", 0.1592, 0.8201, 0.7433], ["Y", 0.8163, 0.7831, 0.8711], ["N", 0.3803, 0.5687, 0.9071], ["Y", 0.8323, 0.3367, 0.6441], ["Mg", 0.2101, 0.5232, 0.6435], ["Mg", 0.4691, 0.8166, 0.6382], ["N", 0.6591, 0.3504, 0.6215], ["O", 0.8331, 0.1729, 0.9655], ["Y", 0.7608, 0.8066, 0.9378], ["O", 0.3449, 0.3128, 0.7406], ["O", 0.6322, 0.8269, 0.9673], ["O", 0.7873, 0.8686, 0.7698], ["O", 0.5763, 0.0172, 0.8411], ["N", 0.677, 0.2231, 0.9018], ["Mg", 0.4022, 0.4335, 0.8801], ["N", 0.3597, 0.1877, 0.9607], ["O", 0.3698, 0.2416, 0.8946], ["N", 0.4658, 0.7737, 0.7902], ["O", 0.6611, 0.3128, 0.7309], ["N", 0.6529, 0.8099, 0.6233], ["Y", 0.1265, 0.4782, 0.7095], ["N", 0.1246, 0.8336, 0.7868], ["Mg", 0.9854, 0.1809, 0.812], ["O", 0.7488, 0.5888, 0.9062], ["N", 0.8959, 0.7237, 0.6748], ["O", 0.6597, 0.5778, 0.7341], ["O", 0.6838, 0.3394, 0.9649], ["Y", 0.1421, 0.1407, 0.8678], ["Y", 0.4564, 0.4881, 0.7056], ["Mg", 0.5829, 0.1219, 0.7157], ["O", 0.4937, 0.147, 0.7903], ["Y", 0.4874, 0.1889, 0.65], ["Mg", 0.0458, 0.8784, 0.8243], ["Mg", 0.6158, 0.6805, 0.7643], ["N", 0.9328, 0.0014, 0.8416], ["N", 0.3517, 0.9547, 0.718], ["O", 0.7953, 0.1215, 0.7937], ["Y", 0.5534, 0.3521, 0.7656], ["O", 0.926, 0.4064, 0.6867], ["N", 0.9773, 0.9876, 0.9605], ["Y", 0.813, 0.4454, 0.8772], ["Y", 0.39, 0.5643, 0.817], ["O", 0.2482, 0.0732, 0.6728], ["O", 0.3669, 0.8947, 0.8947], ["Mg", 0.9757, 0.821, 0.635], ["N", 0.3061, 0.715, 0.6728], ["N", 0.7055, 0.8858, 0.8976], ["O", 0.3227, 0.1837, 0.619], ["Y", 0.9987, 0.5757, 0.7864], ["Mg", 0.2896, 0.6385, 0.7664], ["Y", 0.4689, 0.812, 0.7076], ["Mg", 0.7027, 0.5324, 0.8222], ["Y", 0.2561, 0.1019, 0.7182], ["N", 0.1628, 0.3614, 0.9595], ["N", 0.9134, 0.6671, 0.8436], ["O", 0.6052, 0.7176, 0.6871], ["O", 0.1559, 0.8359, 0.622], ["O", 0.0196, 0.5001, 0.6197], ["N", 0.156, 0.4659, 0.7936], ["Y", 0.6667, 0.608, 0.6486], ["Y", 0.8385, 0.8589, 0.7021], ["O", 0.5336, 0.4026, 0.6728], ["O", 0.9196, 0.0609, 0.6743], ["O", 0.3309, 0.671, 0.967], ["N", 0.0446, 0.6029, 0.7384], ["O", 0.3369, 0.6557, 0.6159], ["Y", 0.481, 0.7673, 0.8786], ["Mg", 0.9884, 0.1696, 0.9456], ["O", 0.8244, 0.665, 0.9657], ["O", 0.0343, 0.8618, 0.9009], ["O", 0.2468, 0.37, 0.8502], ["O", 0.8389, 0.1683, 0.6184], ["Mg", 0.85, 0.0865, 0.7558], ["N", 0.0289, 0.1939, 0.9018], ["Y", 0.5346, 0.357, 0.9352], ["O", 0.827, 0.6633, 0.6157], ["Mg", 0.1119, 0.4585, 0.8411], ["O", 0.7653, 0.441, 0.7915], ["O", 0.0454, 0.9213, 0.7288], ["O", 0.2699, 0.6688, 0.8469], ["Mg", 0.1617, 0.309, 0.761], ["O", 0.5217, 0.51, 0.9655], ["Mg", 0.3707, 0.5321, 0.95], ["Y", 0.1723, 0.0348, 0.9358], ["Y", 0.6865, 0.9023, 0.8116], ["O", 0.9032, 0.3144, 0.8459], ["Y", 0.9682, 0.6714, 0.9316], ["Mg", 0.6841, 0.1775, 0.9439], ["O", 0.0071, 0.261, 0.7304], ["N", 0.0359, 0.5645, 0.9001], ["O", 0.9954, 0.0033, 0.6193], ["O", 0.6584, 0.1642, 0.675], ["Mg", 0.8166, 0.997, 0.6375], ["Y", 0.3672, 0.8454, 0.9403], ["Mg", 0.8517, 0.179, 0.698], ["Y", 0.8122, 0.1135, 0.8804], ["Mg", 0.9966, 0.9278, 0.7692], ["O", 0.2296, 0.3944, 0.677], ["Y", 0.1353, 0.4323, 0.9135], ["Y", 0.3624, 0.9296, 0.8065], ["N", 0.1694, 0.8351, 0.9593], ["Y", 0.1472, 0.76, 0.8702], ["O", 0.2428, 0.9819, 0.8458], ["O", 0.5202, 0.0186, 0.9655], ["O", 0.7009, 0.0169, 0.7223], ["O", 0.5518, 0.5266, 0.7942]]}, "structure_after_r2scan": {"lattice_angstrom": [[9.228, 5.328, 0.0], [-9.228, 5.328, 0.0], [0.0, 0.0, 46.957]], "sites_fractional": [["Si", 0.0037, 0.4997, 0.5848], ["Si", 0.1673, 0.8321, 0.5863], ["Si", 0.9979, 0.9984, 0.5834], ["Si", 0.1637, 0.331, 0.5839], ["Si", 0.333, 0.6653, 0.582], ["Si", 0.3289, 0.1663, 0.5847], ["Si", 0.4977, 0.4972, 0.5752], ["Si", 0.6609, 0.8248, 0.587], ["Si", 0.4978, 0.9992, 0.5854], ["Si", 0.6663, 0.3355, 0.5859], ["Si", 0.8325, 0.6614, 0.5814], ["Si", 0.8322, 0.164, 0.5833], ["C", 0.1664, 0.6673, 0.5706], ["C", 0.3316, 1.0, 0.5717], ["C", 0.1641, 0.1652, 0.5705], ["C", 0.3302, 0.4965, 0.5691], ["C", 0.5004, 0.8335, 0.5708], ["C", 0.4976, 0.3299, 0.5702], ["C", 0.6653, 0.6645, 0.5695], ["C", 0.8293, 0.9946, 0.5711], ["C", 0.665, 0.1662, 0.5714], ["C", 0.8348, 0.4967, 0.5702], ["C", 0.0008, 0.8327, 0.5707], ["C", 0.9992, 0.3318, 0.5702], ["Si", 0.1662, 0.6676, 0.5304], ["Si", 0.3324, 0.9993, 0.531], ["Si", 0.1656, 0.1659, 0.5302], ["Si", 0.3321, 0.499, 0.5288], ["Si", 0.5009, 0.8347, 0.5306], ["Si", 0.4997, 0.3319, 0.5294], ["Si", 0.6667, 0.6673, 0.5291], ["Si", 0.8319, 0.9987, 0.5306], ["Si", 0.6664, 0.1667, 0.5309], ["Si", 0.8342, 0.4985, 0.5303], ["Si", 0.0013, 0.8335, 0.5303], ["Si", 0.9995, 0.3328, 0.5303], ["C", 0.1667, 0.5, 0.5167], ["C", 0.3333, 0.8333, 0.5167], ["C", 0.1667, 1.0, 0.5167], ["C", 0.3333, 0.3333, 0.5167], ["C", 0.5, 0.6667, 0.5167], ["C", 0.5, 0.1667, 0.5167], ["C", 0.6667, 0.5, 0.5167], ["C", 0.8333, 0.8333, 0.5167], ["C", 0.6667, 1.0, 0.5167], ["C", 0.8333, 0.3333, 0.5167], ["C", 0.0, 0.6667, 0.5167], ["C", 0.0, 0.1667, 0.5167], ["Si", 0.1667, 0.5, 0.4764], ["Si", 0.3333, 0.8333, 0.4764], ["Si", 0.1667, 1.0, 0.4764], ["Si", 0.3333, 0.3333, 0.4764], ["Si", 0.5, 0.6667, 0.4764], ["Si", 0.5, 0.1667, 0.4764], ["Si", 0.6667, 0.5, 0.4764], ["Si", 0.8333, 0.8333, 0.4764], ["Si", 0.6667, 1.0, 0.4764], ["Si", 0.8333, 0.3333, 0.4764], ["Si", 0.0, 0.6667, 0.4764], ["Si", 0.0, 0.1667, 0.4764], ["C", 0.1667, 0.6667, 0.4629], ["C", 0.3333, 0.0, 0.4629], ["C", 0.1667, 0.1667, 0.4629], ["C", 0.3333, 0.5, 0.4629], ["C", 0.5, 0.8333, 0.4629], ["C", 0.5, 0.3333, 0.4629], ["C", 0.6667, 0.6667, 0.4629], ["C", 0.8333, 0.0, 0.4629], ["C", 0.6667, 0.1667, 0.4629], ["C", 0.8333, 0.5, 0.4629], ["C", 0.0, 0.8333, 0.4629], ["C", 0.0, 0.3333, 0.4629], ["Si", 0.1667, 0.6667, 0.4227], ["Si", 0.3333, 0.0, 0.4227], ["Si", 0.1667, 0.1667, 0.4227], ["Si", 0.3333, 0.5, 0.4227], ["Si", 0.5, 0.8333, 0.4227], ["Si", 0.5, 0.3333, 0.4227], ["Si", 0.6667, 0.6667, 0.4227], ["Si", 0.8333, 0.0, 0.4227], ["Si", 0.6667, 0.1667, 0.4227], ["Si", 0.8333, 0.5, 0.4227], ["Si", 0.0, 0.8333, 0.4227], ["Si", 0.0, 0.3333, 0.4227], ["C", 1.0, 0.5, 0.4095], ["C", 0.1667, 0.8333, 0.4095], ["C", 0.0, 0.0, 0.4095], ["C", 0.1667, 0.3333, 0.4095], ["C", 0.3333, 0.6667, 0.4095], ["C", 0.3333, 0.1667, 0.4095], ["C", 0.5, 0.5, 0.4095], ["C", 0.6667, 0.8333, 0.4095], ["C", 0.5, 1.0, 0.4095], ["C", 0.6667, 0.3333, 0.4095], ["C", 0.8333, 0.6667, 0.4095], ["C", 0.8333, 0.1667, 0.4095], ["Si", 1.0, 0.5, 0.3691], ["Si", 0.1667, 0.8333, 0.3691], ["Si", 0.0, 0.0, 0.3691], ["Si", 0.1667, 0.3333, 0.3691], ["Si", 0.3333, 0.6667, 0.3691], ["Si", 0.3333, 0.1667, 0.3691], ["Si", 0.5, 0.5, 0.3691], ["Si", 0.6667, 0.8333, 0.3691], ["Si", 0.5, 1.0, 0.3691], ["Si", 0.6667, 0.3333, 0.3691], ["Si", 0.8333, 0.6667, 0.3691], ["Si", 0.8333, 0.1667, 0.3691], ["C", 0.1667, 0.6667, 0.3557], ["C", 0.3333, 0.0, 0.3557], ["C", 0.1667, 0.1667, 0.3557], ["C", 0.3333, 0.5, 0.3557], ["C", 0.5, 0.8333, 0.3557], ["C", 0.5, 0.3333, 0.3557], ["C", 0.6667, 0.6667, 0.3557], ["C", 0.8333, 0.0, 0.3557], ["C", 0.6667, 0.1667, 0.3557], ["C", 0.8333, 0.5, 0.3557], ["C", 0.0, 0.8333, 0.3557], ["C", 0.0, 0.3333, 0.3557], ["H", 0.1667, 0.6667, 0.3329], ["H", 0.3333, 0.0, 0.3329], ["H", 0.1667, 0.1667, 0.3329], ["H", 0.3333, 0.5, 0.3329], ["H", 0.5, 0.8333, 0.3329], ["H", 0.5, 0.3333, 0.3329], ["H", 0.6667, 0.6667, 0.3329], ["H", 0.8333, 0.0, 0.3329], ["H", 0.6667, 0.1667, 0.3329], ["H", 0.8333, 0.5, 0.3329], ["H", 0.0, 0.8333, 0.3329], ["H", 0.0, 0.3333, 0.3329], ["Si", 0.0014, 0.4995, 0.0075], ["Si", 0.1678, 0.8369, 0.9967], ["Si", 0.9957, 0.996, 0.9978], ["Si", 0.1663, 0.3362, 0.9957], ["Si", 0.336, 0.6675, 0.0012], ["Si", 0.3372, 0.1718, 0.9967], ["Si", 0.5089, 0.5032, 0.0007], ["Si", 0.662, 0.836, 0.0011], ["Si", 0.5023, 0.0051, 0.001], ["Si", 0.668, 0.3333, 0.9996], ["Si", 0.836, 0.6699, 0.0004], ["Si", 0.8313, 0.1656, 0.0008], ["C", 0.168, 0.669, 0.0127], ["C", 0.3331, 0.0022, 0.0122], ["C", 0.1659, 0.1682, 0.0109], ["C", 0.336, 0.4997, 0.0123], ["C", 0.4972, 0.8358, 0.0146], ["C", 0.5036, 0.3351, 0.0132], ["C", 0.6703, 0.671, 0.0139], ["C", 0.8326, 0.0005, 0.0136], ["C", 0.6684, 0.1696, 0.0141], ["C", 0.834, 0.5008, 0.0134], ["C", 0.0027, 0.8342, 0.0128], ["C", 0.0009, 0.3325, 0.0134], ["Si", 0.1673, 0.6681, 0.0541], ["Si", 0.3323, 0.0005, 0.0526], ["Si", 0.1668, 0.167, 0.0519], ["Si", 0.3338, 0.4988, 0.053], ["Si", 0.4996, 0.8338, 0.054], ["Si", 0.4998, 0.3326, 0.0532], ["Si", 0.6676, 0.668, 0.0537], ["Si", 0.8333, 0.9998, 0.0534], ["Si", 0.6663, 0.1668, 0.0538], ["Si", 0.8327, 0.4998, 0.0544], ["Si", 0.0012, 0.8347, 0.0529], ["Si", 0.0005, 0.3321, 0.0541], ["C", 0.1667, 0.5, 0.0669], ["C", 0.3333, 0.8333, 0.0669], ["C", 0.1667, 1.0, 0.0669], ["C", 0.3333, 0.3333, 0.0669], ["C", 0.5, 0.6667, 0.0669], ["C", 0.5, 0.1667, 0.0669], ["C", 0.6667, 0.5, 0.0669], ["C", 0.8333, 0.8333, 0.0669], ["C", 0.6667, 1.0, 0.0669], ["C", 0.8333, 0.3333, 0.0669], ["C", 0.0, 0.6667, 0.0669], ["C", 0.0, 0.1667, 0.0669], ["Si", 0.1667, 0.5, 0.1072], ["Si", 0.3333, 0.8333, 0.1072], ["Si", 0.1667, 1.0, 0.1072], ["Si", 0.3333, 0.3333, 0.1072], ["Si", 0.5, 0.6667, 0.1072], ["Si", 0.5, 0.1667, 0.1072], ["Si", 0.6667, 0.5, 0.1072], ["Si", 0.8333, 0.8333, 0.1072], ["Si", 0.6667, 1.0, 0.1072], ["Si", 0.8333, 0.3333, 0.1072], ["Si", 0.0, 0.6667, 0.1072], ["Si", 0.0, 0.1667, 0.1072], ["C", 0.1667, 0.6667, 0.1207], ["C", 0.3333, 0.0, 0.1207], ["C", 0.1667, 0.1667, 0.1207], ["C", 0.3333, 0.5, 0.1207], ["C", 0.5, 0.8333, 0.1207], ["C", 0.5, 0.3333, 0.1207], ["C", 0.6667, 0.6667, 0.1207], ["C", 0.8333, 0.0, 0.1207], ["C", 0.6667, 0.1667, 0.1207], ["C", 0.8333, 0.5, 0.1207], ["C", 0.0, 0.8333, 0.1207], ["C", 0.0, 0.3333, 0.1207], ["Si", 0.1667, 0.6667, 0.1609], ["Si", 0.3333, 0.0, 0.1609], ["Si", 0.1667, 0.1667, 0.1609], ["Si", 0.3333, 0.5, 0.1609], ["Si", 0.5, 0.8333, 0.1609], ["Si", 0.5, 0.3333, 0.1609], ["Si", 0.6667, 0.6667, 0.1609], ["Si", 0.8333, 0.0, 0.1609], ["Si", 0.6667, 0.1667, 0.1609], ["Si", 0.8333, 0.5, 0.1609], ["Si", 0.0, 0.8333, 0.1609], ["Si", 0.0, 0.3333, 0.1609], ["C", 1.0, 0.5, 0.1742], ["C", 0.1667, 0.8333, 0.1742], ["C", 0.0, 0.0, 0.1742], ["C", 0.1667, 0.3333, 0.1742], ["C", 0.3333, 0.6667, 0.1742], ["C", 0.3333, 0.1667, 0.1742], ["C", 0.5, 0.5, 0.1742], ["C", 0.6667, 0.8333, 0.1742], ["C", 0.5, 1.0, 0.1742], ["C", 0.6667, 0.3333, 0.1742], ["C", 0.8333, 0.6667, 0.1742], ["C", 0.8333, 0.1667, 0.1742], ["Si", 1.0, 0.5, 0.2145], ["Si", 0.1667, 0.8333, 0.2145], ["Si", 0.0, 0.0, 0.2145], ["Si", 0.1667, 0.3333, 0.2145], ["Si", 0.3333, 0.6667, 0.2145], ["Si", 0.3333, 0.1667, 0.2145], ["Si", 0.5, 0.5, 0.2145], ["Si", 0.6667, 0.8333, 0.2145], ["Si", 0.5, 1.0, 0.2145], ["Si", 0.6667, 0.3333, 0.2145], ["Si", 0.8333, 0.6667, 0.2145], ["Si", 0.8333, 0.1667, 0.2145], ["C", 0.1667, 0.6667, 0.2279], ["C", 0.3333, 0.0, 0.2279], ["C", 0.1667, 0.1667, 0.2279], ["C", 0.3333, 0.5, 0.2279], ["C", 0.5, 0.8333, 0.2279], ["C", 0.5, 0.3333, 0.2279], ["C", 0.6667, 0.6667, 0.2279], ["C", 0.8333, 0.0, 0.2279], ["C", 0.6667, 0.1667, 0.2279], ["C", 0.8333, 0.5, 0.2279], ["C", 0.0, 0.8333, 0.2279], ["C", 0.0, 0.3333, 0.2279], ["H", 0.1667, 0.6667, 0.2507], ["H", 0.3333, 0.0, 0.2507], ["H", 0.1667, 0.1667, 0.2507], ["H", 0.3333, 0.5, 0.2507], ["H", 0.5, 0.8333, 0.2507], ["H", 0.5, 0.3333, 0.2507], ["H", 0.6667, 0.6667, 0.2507], ["H", 0.8333, 0.0, 0.2507], ["H", 0.6667, 0.1667, 0.2507], ["H", 0.8333, 0.5, 0.2507], ["H", 0.0, 0.8333, 0.2507], ["H", 0.0, 0.3333, 0.2507], ["O", 0.0687, 0.0951, 0.7761], ["Y", 0.1859, 0.8119, 0.673], ["Y", 0.8216, 0.4902, 0.7121], ["Y", 0.4831, 0.0882, 0.8737], ["Y", 0.159, 0.1821, 0.6505], ["O", 0.4885, 0.9926, 0.6205], ["O", 0.6236, 0.3116, 0.8485], ["O", 0.5929, 0.6561, 0.8466], ["Y", 0.7127, 0.2055, 0.8163], ["O", 0.3598, 0.5841, 0.7302], ["O", 0.1708, 0.3396, 0.6186], ["Mg", 0.1594, 0.7897, 0.742], ["Y", 0.8156, 0.7417, 0.872], ["N", 0.3887, 0.5078, 0.9071], ["Y", 0.8331, 0.3282, 0.6438], ["Mg", 0.2121, 0.5152, 0.6431], ["Mg", 0.4719, 0.8108, 0.6373], ["N", 0.658, 0.344, 0.6218], ["O", 0.833, 0.171, 0.9662], ["Y", 0.7631, 0.7922, 0.9397], ["O", 0.3523, 0.2912, 0.7411], ["O", 0.6388, 0.8319, 0.967], ["O", 0.7945, 0.8419, 0.7708], ["O", 0.5901, 0.9917, 0.8415], ["N", 0.6799, 0.1847, 0.902], ["Mg", 0.3899, 0.3734, 0.8769], ["N", 0.3542, 0.185, 0.9607], ["O", 0.3596, 0.1898, 0.8942], ["N", 0.4708, 0.7444, 0.7923], ["O", 0.6663, 0.2848, 0.7315], ["N", 0.6537, 0.8034, 0.6233], ["Y", 0.1264, 0.4541, 0.7099], ["N", 0.1279, 0.7988, 0.786], ["Mg", 0.0007, 0.1227, 0.8118], ["O", 0.7577, 0.5608, 0.9067], ["N", 0.8996, 0.7072, 0.6739], ["O", 0.6631, 0.549, 0.735], ["O", 0.6787, 0.336, 0.9645], ["Y", 0.1298, 0.0799, 0.8697], ["Y", 0.4611, 0.4659, 0.7065], ["Mg", 0.5827, 0.0961, 0.7154], ["O", 0.5039, 0.1209, 0.7912], ["Y", 0.4888, 0.1747, 0.65], ["Mg", 0.0452, 0.8279, 0.8246], ["Mg", 0.629, 0.6523, 0.7657], ["N", 0.9375, 0.9505, 0.8402], ["N", 0.3524, 0.9318, 0.7183], ["O", 0.814, 0.094, 0.7958], ["Y", 0.5602, 0.3233, 0.7664], ["O", 0.9286, 0.3788, 0.686], ["N", 0.9757, 0.978, 0.9615], ["Y", 0.8187, 0.4125, 0.879], ["Y", 0.3953, 0.5339, 0.8176], ["O", 0.253, 0.0612, 0.6733], ["O", 0.3732, 0.8531, 0.8943], ["Mg", 0.9774, 0.8149, 0.6346], ["N", 0.3067, 0.7011, 0.6721], ["N", 0.7067, 0.8487, 0.8974], ["O", 0.3264, 0.1794, 0.6193], ["Y", 0.0028, 0.5414, 0.784], ["Mg", 0.3035, 0.6167, 0.767], ["Y", 0.4702, 0.7891, 0.7066], ["Mg", 0.7097, 0.496, 0.8232], ["Y", 0.2556, 0.0789, 0.7192], ["N", 0.1564, 0.3519, 0.9594], ["N", 0.9174, 0.6259, 0.8448], ["O", 0.6096, 0.696, 0.6879], ["O", 0.1576, 0.8308, 0.6217], ["O", 0.0161, 0.4945, 0.6196], ["N", 0.1642, 0.4419, 0.7921], ["Y", 0.6725, 0.5921, 0.6494], ["Y", 0.8443, 0.842, 0.7018], ["O", 0.5582, 0.39, 0.6756], ["O", 0.9242, 0.0448, 0.6741], ["O", 0.3364, 0.6672, 0.9662], ["N", 0.0375, 0.5731, 0.7367], ["O", 0.3356, 0.6503, 0.6157], ["Y", 0.481, 0.7162, 0.8811], ["Mg", 0.9823, 0.1566, 0.9469], ["O", 0.8314, 0.6573, 0.9659], ["O", 0.0426, 0.8458, 0.9], ["O", 0.2339, 0.31, 0.8475], ["O", 0.8383, 0.1613, 0.6184], ["Mg", 0.8547, 0.0592, 0.7562], ["N", 0.0277, 0.1558, 0.9029], ["Y", 0.5259, 0.3548, 0.9349], ["O", 0.8268, 0.6596, 0.6154], ["Mg", 0.1094, 0.4081, 0.838], ["O", 0.7718, 0.4081, 0.7921], ["O", 0.0463, 0.8922, 0.7282], ["O", 0.2673, 0.6065, 0.8509], ["Mg", 0.1664, 0.2858, 0.7611], ["O", 0.5254, 0.5116, 0.9656], ["Mg", 0.3624, 0.5153, 0.9505], ["Y", 0.1692, 0.0274, 0.9361], ["Y", 0.69, 0.8719, 0.8137], ["O", 0.9049, 0.2855, 0.8493], ["Y", 0.9743, 0.6564, 0.9319], ["Mg", 0.6828, 0.1728, 0.945], ["O", 0.0105, 0.2365, 0.7306], ["N", 0.0407, 0.5378, 0.903], ["O", 0.9965, 0.9976, 0.6191], ["O", 0.6559, 0.1409, 0.6745], ["Mg", 0.8181, 0.9903, 0.6373], ["Y", 0.3699, 0.8438, 0.9408], ["Mg", 0.853, 0.1581, 0.6979], ["Y", 0.807, 0.0789, 0.882], ["Mg", 0.001, 0.8942, 0.7692], ["O", 0.2424, 0.3799, 0.6775], ["Y", 0.1406, 0.3982, 0.9107], ["Y", 0.3668, 0.9052, 0.8057], ["N", 0.1714, 0.8306, 0.9597], ["Y", 0.1548, 0.7168, 0.8705], ["O", 0.2486, 0.9337, 0.8449], ["O", 0.5185, 0.0165, 0.9661], ["O", 0.7046, 0.9931, 0.7221], ["O", 0.5609, 0.4977, 0.7952]]}, "definitions": "The barrier for holes is the channel's valence edge less the insulator's, and that for electrons is the insulator's conduction edge less the channel's. By our own rule, the glass's valence edge passes over one filled level for every 20 anions, which in oxides usually puts it 0.2 to 0.7 eV under the highest, and with nitrogen can put it further. Its conduction edge passes over up to as many empty levels that are spread over fewer than ten atoms.", "run_times": ["r²SCAN and HSE06 on the channel's crystal (8 atoms): 8 s on 16 vCPUs (Intel Xeon).", "melt, quench and vibrations of the glass with PET-MAD, 6 runs (113 atoms): 2,577 to 2,895 s each on 4 vCPUs (AMD EPYC).", "r²SCAN relaxation of the glass in the DFT code, 6 runs (113 atoms): 179 to 1,314 s each on 16 vCPUs (AMD EPYC, Intel Xeon).", "levels of the glass in the DFT code, once with HSE06 and twice with dielectric-dependent PBE0, 6 runs (113 atoms): 265 to 490 s each on 16 vCPUs (AMD EPYC).", "melt and quench of the insulator on the channel with PET-MAD, 10 runs (285 atoms): 1,412 to 2,298 s each on 16 vCPUs (AMD EPYC).", "r²SCAN relaxation of the stack in the DFT code, 10 runs (381 atoms): 290 to 778 s each on 16 vCPUs (AMD EPYC, Intel Xeon)."]}